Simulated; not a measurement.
{"material": "amorphous SiO₂/largely crystalline HfO₂ with an oxide layer of 50% Ta and 50% Y", "family": "dipole layers between amorphous silica and largely crystalline hafnia", "design": {"dopant": "Y", "codopant": "Ta", "share": 50}, "added_cations_1e14_per_cm2": {"Ta": 3.63, "Y": 3.63}, "method": "Learned potentials made this structure. NEP89 quenched the two films, and PET-MAD relaxed them, and then, with every mass set to 25 u, melted the middle of the stack at 5000 K, held it at 3200 K for 4.5 ps, cooled it to 1400 K in 9 ps and then to 100 K, and relaxed it. r²SCAN at 500 eV (PAW, Γ point, dipole correction) then relaxed it for up to 12 steps, towards 0.12 eV/Å. Atoms tagged 0 stayed where the potentials put them, and those tagged 2 moved as one body. The undoped stacks' and crystalline oxides' values were calculated beforehand in the DFT code, with the same PAW files. A threshold shift is the vacuum step of a blank, which is the same stack with a layer of HfO₂, less this stack's.", "check_against_measurements": "This method missed its check: for six elements, differences between mean shifts were 0.32 V off, where 0.25 was allowed and predicting no change gives 0.44. That supports a large change's direction, and not its size. The other quantities are unchecked. Measured with Y alone, in other stacks: −0.14 V for 0.1 nm of its oxide, and −0.22 V for 0.7 nm (Zheng et al., IEEE Transactions on Electron Devices, 2022).", "limits": "There is no silicon channel, gate metal or fixed charge, and the layer was put at the interface by hand. The potentials have no explicit long-range electrostatics. PET-MAD's energies favour large dipoles more than r²SCAN's do, so it probably exaggerates differences between layers. The slab's free faces can set its gap. The melt's height is fixed by an assumed volume for each oxide, which the added thickness mostly repeats.", "note": "This is one small glass. Its step scatters from glass to glass by 0.6 to 1.2 V, depending on the layer, so only the mean of many is a prediction. A state's shares are as the DFT code divides it among the atoms, and another division would give other shares.", "zero_of_the_shifts": "The blank only adds HfO₂ to HfO₂, which should shift nothing, yet its vacuum step lies 0.26 ± 0.05 V from that of the stack with no layer, for an unknown cause. So the zero of these shifts is unsure by about that much, and those from the blank were mostly more negative than the measured ones. This layer's mean shift is negative from the blank and positive from the stack with no layer, so the calculation doesn't show which way it moves a threshold.", "threshold_shift_of_all_cells_V": {"mean": -0.255, "standard_error": 0.076, "cells": 125, "mean_from_the_stack_with_no_layer": 0.014}, "r2SCAN": {"vacuum_step_hafnia_less_silica_eV": -1.527, "slab_gap_eV": 4.067, "highest_filled_state_shares": {"O": 0.94, "Si": 0.0, "Hf": 0.02, "Y": 0.03, "Ta": 0.01}, "lowest_empty_state_shares": {"O": 0.38, "Si": 0.01, "Hf": 0.19, "Y": 0.1, "Ta": 0.31}, "threshold_shift_V": -0.397, "largest_force_left_eV_per_angstrom": 0.223, "dopants": {"Ta": {"effective_coordination_number": 4.43, "oxygen_bond_angstrom": 1.914, "share_of_its_oxygens_on_Si": 0.33, "share_of_its_oxygens_on_Hf": 0.5}, "Y": {"effective_coordination_number": 5.78, "oxygen_bond_angstrom": 2.282, "share_of_its_oxygens_on_Si": 0.3, "share_of_its_oxygens_on_Hf": 0.5}}, "Si_O_Si_bridges": 43, "oxygens_on_one_Si": 10, "O_O_bonds": 0}, "structure_from_the_learned_potentials": {"cell_angstrom": [10.5, 10.5, 29.0], "elements": "O O O O O Si O Si O O O O Si O Si O Si O Si O O O O Si O Si Si Si O Si O O O Si O Si Si O Si Si O O Si O O Si O Si O O O O O O O Si Si O O O O Si O O O O O O Si O O Si O O O O Hf O Hf Hf Hf Hf O O O O O O O Hf O O O O O O Hf O Hf Hf O O O O O O Hf O O O O Hf O Hf O O O Hf O Hf O O O O Hf O O O O O Hf Hf Hf O O Hf Hf O O Hf O Hf Hf Hf Y Y Ta O Ta O O Ta Y O O O O Y O O O O O Ta O O O O", "tags": "111010001010100110011111111010010001111111010010001100111010000001000010112111222221212221211121221211112122112121212222221122122212111112112112111111111111111111111111", "positions_angstrom": [[3.665, 2.151, 9.423], [2.312, 7.822, 9.762], [3.244, 7.649, 14.784], [7.817, 4.798, 7.778], [0.675, 4.808, 11.636], [1.522, 1.25, 6.028], [5.402, 3.393, 7.521], [4.64, 0.647, 6.159], [5.252, 0.445, 10.476], [2.52, 8.545, 5.207], [4.159, 4.627, 9.588], [1.077, 5.396, 6.508], [4.294, 0.692, 9.187], [9.558, 6.74, 7.739], [8.636, 4.002, 6.622], [9.614, 0.26, 11.62], [4.595, 8.547, 14.854], [3.071, 0.876, 5.913], [10.462, 2.067, 8.381], [5.748, 7.853, 10.876], [2.395, 0.97, 13.351], [7.652, 6.99, 9.342], [5.308, 2.947, 11.345], [9.918, 5.856, 11.371], [0.439, 2.428, 12.362], [1.47, 8.043, 11.147], [6.089, 1.502, 11.421], [1.106, 8.886, 5.925], [9.172, 5.703, 12.799], [4.436, 5.568, 5.526], [0.708, 10.421, 5.465], [0.647, 2.87, 9.661], [4.964, 9.688, 5.525], [10.241, 6.297, 6.32], [1.336, 2.779, 5.422], [6.268, 7.586, 12.43], [1.775, 7.736, 14.092], [6.125, 1.155, 12.996], [3.984, 3.301, 10.509], [8.664, 0.456, 10.355], [2.071, 7.387, 12.517], [9.264, 5.172, 10.038], [2.011, 4.146, 6.054], [9.42, 1.014, 9.016], [1.316, 8.785, 7.551], [4.153, 4.334, 8.006], [2.684, 3.374, 11.432], [5.995, 3.208, 5.997], [0.04, 7.7, 5.542], [4.352, 5.691, 7.147], [0.008, 7.305, 10.969], [5.623, 7.817, 15.959], [7.597, 3.036, 5.891], [9.241, 5.176, 5.653], [3.066, 10.172, 9.134], [1.092, 3.285, 11.15], [7.321, 8.167, 10.387], [9.753, 3.099, 7.363], [7.853, 9.603, 9.876], [5.626, 4.54, 5.132], [3.855, 8.33, 7.446], [4.02, 8.399, 5.816], [4.667, 7.1, 5.08], [5.421, 1.825, 5.393], [1.115, 1.322, 7.572], [7.557, 1.594, 10.769], [2.792, 3.655, 7.407], [5.012, 0.698, 7.743], [2.661, 8.774, 8.469], [3.067, 4.83, 5.012], [0.998, 9.192, 14.302], [8.626, 5.834, 8.708], [8.296, 6.956, 15.317], [3.609, 2.173, 16.854], [2.257, 1.974, 23.986], [5.808, 5.591, 20.356], [4.259, 9.11, 19.808], [6.281, 5.099, 15.67], [7.507, 8.371, 23.559], [2.256, 5.785, 22.464], [0.507, 8.372, 23.562], [0.507, 3.121, 23.561], [7.507, 6.898, 22.171], [9.285, 0.328, 20.345], [0.506, 9.623, 21.977], [1.979, 0.401, 20.327], [0.507, 1.65, 22.172], [5.758, 7.226, 23.985], [0.507, 4.373, 21.979], [2.266, 6.915, 18.297], [9.255, 9.665, 23.933], [8.94, 8.316, 19.748], [2.377, 5.331, 19.973], [9.511, 4.737, 15.923], [9.256, 1.974, 23.985], [1.327, 7.88, 16.894], [4.008, 8.371, 23.563], [7.506, 1.649, 22.171], [2.284, 1.237, 18.468], [5.756, 5.785, 22.464], [4.264, 7.405, 18.506], [1.298, 3.086, 18.51], [0.655, 10.298, 18.207], [7.194, 6.816, 17.883], [2.256, 7.225, 23.988], [6.185, 8.302, 20.083], [5.756, 0.536, 22.461], [9.257, 7.224, 23.987], [5.783, 0.351, 20.232], [9.337, 3.543, 18.681], [4.005, 4.371, 21.98], [10.198, 6.713, 16.355], [7.506, 9.622, 21.976], [0.09, 10.366, 16.136], [4.005, 9.621, 21.978], [3.837, 3.68, 14.568], [2.254, 9.666, 23.936], [2.256, 0.536, 22.462], [0.507, 6.899, 22.172], [9.257, 0.536, 22.46], [5.756, 1.975, 23.986], [5.756, 4.417, 23.938], [6.421, 6.098, 13.1], [9.21, 5.709, 20.377], [7.506, 3.121, 23.562], [4.007, 1.649, 22.173], [3.835, 2.451, 19.444], [4.006, 6.898, 22.175], [7.504, 4.372, 21.978], [2.254, 4.416, 23.939], [7.503, 6.723, 19.851], [9.257, 5.786, 22.463], [7.552, 9.876, 19.855], [3.902, 10.388, 18.347], [9.382, 8.651, 16.774], [0.352, 9.448, 19.921], [4.166, 4.307, 19.861], [9.256, 4.414, 23.935], [9.149, 1.364, 16.57], [5.398, 6.067, 17.242], [5.757, 9.667, 23.935], [0.214, 4.505, 19.679], [10.252, 2.972, 17.029], [4.007, 3.121, 23.563], [4.358, 1.42, 14.395], [5.47, 1.485, 17.88], [7.597, 5.367, 14.418], [0.43, 5.84, 18.147], [3.053, 3.83, 16.151], [10.037, 0.72, 14.309], [1.382, 9.604, 11.507], [0.741, 0.361, 12.839], [0.013, 4.224, 13.853], [1.272, 3.779, 15.653], [5.224, 4.289, 18.128], [7.81, 8.016, 11.977], [4.296, 10.021, 15.304], [7.793, 1.429, 14.602], [3.29, 5.589, 16.916], [2.141, 8.294, 19.779], [0.795, 6.512, 14.644], [1.255, 1.379, 16.551], [7.52, 9.742, 15.044], [7.469, 8.639, 16.424], [8.234, 3.597, 14.029], [5.385, 8.479, 13.427], [6.106, 1.757, 15.86], [7.03, 9.902, 17.838]]}, "structure_after_r2SCAN": {"cell_angstrom": [10.5, 10.5, 29.0], "elements": "O O O O O Si O Si O O O O Si O Si O Si O Si O O O O Si O Si Si Si O Si O O O Si O Si Si O Si Si O O Si O O Si O Si O O O O O O O Si Si O O O O Si O O O O O O Si O O Si O O O O Hf O Hf Hf Hf Hf O O O O O O O Hf O O O O O O Hf O Hf Hf O O O O O O Hf O O O O Hf O Hf O O O Hf O Hf O O O O Hf O O O O O Hf Hf Hf O O Hf Hf O O Hf O Hf Hf Hf Y Y Ta O Ta O O Ta Y O O O O Y O O O O O Ta O O O O", "tags": "111010001010100110011111111010010001111111010010001100111010000001000010112111222221212221211121221211112122112121212222221122122212111112112112111111111111111111111111", "positions_angstrom": [[3.659, 2.143, 9.42], [2.332, 7.735, 9.698], [3.113, 7.372, 14.704], [7.817, 4.798, 7.778], [0.64, 4.679, 11.626], [1.522, 1.25, 6.028], [5.402, 3.393, 7.521], [4.64, 0.647, 6.159], [5.244, 0.403, 10.43], [2.52, 8.545, 5.207], [4.169, 4.615, 9.592], [1.077, 5.396, 6.508], [4.273, 0.682, 9.17], [9.558, 6.74, 7.739], [8.636, 4.002, 6.622], [9.592, 0.168, 11.508], [4.464, 8.252, 14.722], [3.071, 0.876, 5.913], [10.462, 2.067, 8.381], [5.648, 7.863, 10.649], [2.416, 0.697, 13.23], [7.673, 6.964, 9.361], [5.343, 2.906, 11.319], [9.897, 5.709, 11.29], [0.501, 2.262, 12.282], [1.449, 7.874, 11.06], [6.09, 1.443, 11.365], [1.106, 8.886, 5.925], [9.041, 5.548, 12.639], [4.436, 5.568, 5.526], [0.708, 10.421, 5.465], [0.687, 2.84, 9.637], [4.964, 9.688, 5.525], [10.241, 6.297, 6.32], [1.336, 2.779, 5.422], [6.063, 7.486, 12.204], [1.663, 7.431, 13.98], [6.115, 0.988, 12.902], [4.012, 3.283, 10.504], [8.636, 0.428, 10.268], [2.029, 7.166, 12.407], [9.272, 5.046, 9.95], [2.011, 4.146, 6.054], [9.399, 1.011, 8.959], [1.316, 8.785, 7.551], [4.153, 4.334, 8.006], [2.719, 3.349, 11.441], [5.995, 3.208, 5.997], [0.04, 7.7, 5.542], [4.352, 5.691, 7.147], [-0.018, 7.154, 10.876], [5.554, 7.434, 15.691], [7.597, 3.036, 5.891], [9.241, 5.176, 5.653], [3.036, 10.169, 9.143], [1.142, 3.197, 11.127], [7.256, 8.182, 10.312], [9.753, 3.099, 7.363], [7.812, 9.593, 9.78], [5.626, 4.54, 5.132], [3.855, 8.33, 7.446], [4.02, 8.399, 5.816], [4.667, 7.1, 5.08], [5.421, 1.825, 5.393], [1.115, 1.322, 7.572], [7.556, 1.572, 10.718], [2.792, 3.655, 7.407], [5.012, 0.698, 7.743], [2.661, 8.774, 8.469], [3.067, 4.83, 5.012], [0.899, 8.881, 14.199], [8.626, 5.834, 8.708], [8.213, 6.499, 15.077], [3.612, 1.579, 16.643], [2.239, 1.382, 23.72], [5.794, 4.938, 20.032], [4.243, 8.551, 19.582], [6.122, 4.803, 15.277], [7.488, 7.779, 23.293], [2.237, 5.193, 22.197], [0.488, 7.78, 23.295], [0.488, 2.529, 23.295], [7.489, 6.306, 21.905], [9.253, -0.264, 20.084], [0.488, 9.031, 21.71], [1.932, -0.088, 20.073], [0.489, 1.058, 21.905], [5.739, 6.634, 23.719], [0.489, 3.781, 21.712], [2.226, 6.442, 18.067], [9.236, 9.073, 23.666], [8.924, 7.728, 19.431], [2.367, 4.838, 19.829], [9.623, 4.284, 15.912], [9.237, 1.382, 23.718], [1.213, 7.458, 16.762], [3.989, 7.779, 23.296], [7.487, 1.056, 21.904], [2.313, 0.737, 18.212], [5.737, 5.193, 22.197], [4.243, 6.933, 18.256], [1.646, 2.834, 18.077], [0.645, 9.819, 17.962], [7.101, 6.236, 17.605], [2.238, 6.632, 23.721], [6.181, 7.689, 19.849], [5.737, -0.056, 22.194], [9.238, 6.632, 23.72], [5.752, -0.281, 19.977], [9.646, 2.786, 18.616], [3.986, 3.779, 21.714], [10.121, 6.284, 16.256], [7.488, 9.03, 21.709], [0.012, 9.942, 15.956], [3.986, 9.029, 21.712], [3.924, 3.277, 14.626], [2.236, 9.074, 23.669], [2.237, -0.056, 22.195], [0.488, 6.307, 21.906], [9.238, -0.056, 22.194], [5.738, 1.383, 23.72], [5.737, 3.825, 23.671], [6.218, 5.935, 12.704], [9.184, 5.108, 20.106], [7.488, 2.528, 23.295], [3.988, 1.057, 21.906], [3.948, 1.861, 19.233], [3.988, 6.305, 21.909], [7.486, 3.78, 21.712], [2.235, 3.824, 23.672], [7.471, 6.128, 19.557], [9.238, 5.193, 22.196], [7.54, 9.263, 19.604], [3.812, 9.807, 18.129], [9.291, 8.212, 16.542], [0.345, 8.925, 19.645], [4.117, 3.741, 19.585], [9.237, 3.822, 23.668], [9.138, 0.952, 16.396], [5.26, 5.652, 16.902], [5.738, 9.074, 23.668], [0.306, 4.033, 19.5], [10.357, 2.51, 16.803], [3.988, 2.528, 23.296], [4.341, 1.106, 14.333], [5.437, 0.794, 17.63], [7.394, 5.134, 13.99], [0.392, 5.428, 18.025], [3.028, 3.369, 16.165], [10.03, 0.479, 14.166], [1.318, 9.426, 11.408], [0.728, 0.209, 12.715], [-0.056, 3.998, 13.792], [1.324, 3.278, 15.362], [4.804, 3.843, 17.678], [7.616, 8.014, 11.928], [4.288, 9.702, 15.296], [7.794, 1.152, 14.447], [3.131, 5.285, 16.581], [2.144, 7.795, 19.581], [0.682, 6.186, 14.489], [1.23, 0.926, 16.365], [7.498, 9.391, 14.804], [7.406, 8.209, 16.112], [8.168, 3.4, 13.824], [5.122, 8.274, 13.23], [6.166, 1.372, 15.724], [6.952, 9.367, 17.593]]}, "run_times": ["melt and quench of 2 cells with the learned potential PET-MAD, 64 runs (168 atoms): 2,266 to 6,217 s each on 4 vCPUs (AMD EPYC, Intel Xeon).", "r²SCAN relaxation, 128 runs (168 atoms): 132 to 744 s each on 16 vCPUs (AMD EPYC, Intel Xeon).", "HSE06 single point, 4 runs (168 atoms): 416 to 631 s each on 16 vCPUs (AMD EPYC)."]}